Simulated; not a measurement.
{"series": "Core levels after adsorption of compounds of Hf on dried amorphous SiO₂, with strained, exposed Si and 1.4 free OH per nm²", "what_changes": "the ligands", "about": "These values are gathered from the members' own records, and the series may have further members that aren't given here. A pair of members is compared in the methods that have both. The methods disagree on it if two put it in opposite orders, each by more than any stated margin, and it's otherwise too close to tell if one is within that margin. Signs are counted likewise. A percentage is null where the mean size is within the margin. Agreement between methods doesn't show that they're right.", "quantities": [{"quantity": "Hf 4f7/2 binding energy from the clean face's vacuum level, in eV", "methods_and_checks": ["Plane-wave PAW DFT in VASP 6.6.1, as the difference of total energies with and without a core hole, corrected on a surface for the hole's periodic images. Each functional takes the same structure, which r²SCAN+rVV10 in our DFT code relaxed, mostly from a learned potential's proposal. Each element's binding energies are tied to one measured line, so the functionals' agreement on their size shows little, and it's their changes between members that test them. The runs have a frozen core, and on our test molecules r²SCAN's 2p shifts of Al, Si, P and S were on average 6 to 7% larger than all-electron PySCF's, by up to 0.6 eV, and some metals' were off by as large a share or more. A small shift whose initial- and final-state parts nearly cancel can be off by a larger one. A member with unlike atoms of an element gives the sort that its note names. Unless the quantity names an element, that atom can be of another element from one member to the next, as the one that binds comes first. Outside metals each face has its own zero, its vacuum level, so a change of binding energy between faces includes that of their potentials, and spectra wouldn't show it as it stands. Members can differ in their site and coverage, and their own records have the known errors."], "members": [{"member": "HfF4", "note": "4f7/2 of Hf in HfF4, bonded to 4 F, and to 3 O of the surface; its own record has a doubt; its sort is unchecked against measurements", "r²SCAN": 23.81, "HSE06": 23.87, "PBEsol": 23.34}, {"member": "HfCl4", "note": "4f7/2 of Hf in HfCl4, bonded to 4 Cl, and to O of the surface; its sort is unchecked against measurements", "r²SCAN": 23.46, "HSE06": 23.47, "PBEsol": 23.02}, {"member": "HfBr4", "note": "4f7/2 of Hf in HfBr4, bonded to 4 Br, and to O of the surface; its sort is unchecked against measurements", "r²SCAN": 23.21, "HSE06": 23.22, "PBEsol": 22.78}, {"member": "HfI4", "note": "4f7/2 of Hf in HfI4, bonded to 4 I, and to O of the surface; its sort is unchecked against measurements", "r²SCAN": 22.79, "HSE06": 22.84, "PBEsol": 22.4}, {"member": "Hf(OMe)4", "note": "4f7/2 of Hf in Hf(OMe)4, bonded to 4 O, and to O of the surface; its sort is unchecked against measurements", "r²SCAN": 23.04, "HSE06": 23.09, "PBEsol": 22.66}, {"member": "HfCp2Cl2", "note": "4f7/2 of Hf in HfCp2Cl2, bonded to 10 C and 2 Cl, and to O of the surface; its sort is unchecked against measurements", "r²SCAN": 23.08, "HSE06": 22.99, "PBEsol": 22.75}, {"member": "HfCp2Me2", "note": "4f7/2 of Hf in HfCp2Me2, bonded to 2 H and 12 C; its own record has a doubt; its sort is unchecked against measurements", "r²SCAN": 22.85, "HSE06": 22.75, "PBEsol": 22.59}, {"member": "Hf(MeCp)2Me(OMe)", "note": "4f7/2 of Hf in Hf(MeCp)2Me(OMe), bonded to O and 11 C, and to O of the surface; its sort is unchecked against measurements", "r²SCAN": 21.31, "HSE06": 21.19, "PBEsol": 21.06}, {"member": "HfCp(NMe2)3", "note": "4f7/2 of Hf in HfCp(NMe2)3, bonded to 3 N and 5 C, and to O of the surface; its own record has a doubt; its sort is unchecked against measurements", "r²SCAN": 22.41, "HSE06": 22.4, "PBEsol": 22.07}, {"member": "Hf(NEtMe)4", "note": "4f7/2 of Hf in Hf(NEtMe)4, bonded to 4 N, and to O of the surface; its sort is unchecked against measurements", "r²SCAN": 22.09, "HSE06": 22.12, "PBEsol": 21.75}], "agreement": {"margin": 0.1, "all methods": {"on_each_member's_sign": {"agree": 10, "disagree": 0}, "on_each_pair's_order": {"agree": 41, "disagree": 0, "too_close_to_tell": 4}}, "HSE06 against r²SCAN": {"on_each_member's_sign": {"agree": 10, "disagree": 0}, "on_each_pair's_order": {"agree": 43, "disagree": 0, "too_close_to_tell": 2}, "mean_difference": -0.011, "mean_absolute_difference_as_percent_of_the_mean_size": 0.2, "mean_absolute_difference_in_changes_between_members_as_percent_of_their_mean_size": 9.4}, "PBEsol against r²SCAN": {"on_each_member's_sign": {"agree": 10, "disagree": 0}, "on_each_pair's_order": {"agree": 41, "disagree": 0, "too_close_to_tell": 4}, "mean_difference": -0.363, "mean_absolute_difference_as_percent_of_the_mean_size": 1.6, "mean_absolute_difference_in_changes_between_members_as_percent_of_their_mean_size": 10.6}}}, {"quantity": "shift of the named atom's line from the free molecule's, in eV", "methods_and_checks": ["Plane-wave PAW DFT in VASP 6.6.1, as the difference of total energies with and without a core hole, corrected on a surface for the hole's periodic images. Each functional takes the same structure, which r²SCAN+rVV10 in our DFT code relaxed, mostly from a learned potential's proposal. Each element's binding energies are tied to one measured line, so the functionals' agreement on their size shows little, and it's their changes between members that test them. The runs have a frozen core, and on our test molecules r²SCAN's 2p shifts of Al, Si, P and S were on average 6 to 7% larger than all-electron PySCF's, by up to 0.6 eV, and some metals' were off by as large a share or more. A small shift whose initial- and final-state parts nearly cancel can be off by a larger one. A member with unlike atoms of an element gives the sort that its note names. Unless the quantity names an element, that atom can be of another element from one member to the next, as the one that binds comes first. Outside metals each face has its own zero, its vacuum level, so a change of binding energy between faces includes that of their potentials, and spectra wouldn't show it as it stands. Members can differ in their site and coverage, and their own records have the known errors."], "members": [{"member": "HfF4", "note": "4f7/2 of Hf in HfF4, bonded to 4 F, and to 3 O of the surface; counted from free HfF4's Hf bonded to 4 F; its own record has a doubt; its sort is unchecked against measurements", "r²SCAN": -1.4, "HSE06": -1.41, "PBEsol": -1.51}, {"member": "HfCl4", "note": "4f7/2 of Hf in HfCl4, bonded to 4 Cl, and to O of the surface; counted from free HfCl4's Hf bonded to 4 Cl; its sort is unchecked against measurements", "r²SCAN": -0.81, "HSE06": -0.8, "PBEsol": -0.86}, {"member": "HfBr4", "note": "4f7/2 of Hf in HfBr4, bonded to 4 Br, and to O of the surface; counted from free HfBr4's Hf bonded to 4 Br; its sort is unchecked against measurements", "r²SCAN": -0.67, "HSE06": -0.66, "PBEsol": -0.72}, {"member": "HfI4", "note": "4f7/2 of Hf in HfI4, bonded to 4 I, and to O of the surface; counted from free HfI4's Hf bonded to 4 I; its sort is unchecked against measurements", "r²SCAN": -0.51, "HSE06": -0.5, "PBEsol": -0.55}, {"member": "Hf(OMe)4", "note": "4f7/2 of Hf in Hf(OMe)4, bonded to 4 O, and to O of the surface; counted from free Hf(OMe)4's Hf bonded to 4 O; its sort is unchecked against measurements", "r²SCAN": 1.51, "HSE06": 1.54, "PBEsol": 1.45}, {"member": "HfCp2Cl2", "note": "4f7/2 of Hf in HfCp2Cl2, bonded to 10 C and 2 Cl, and to O of the surface; counted from free HfCp2Cl2's Hf bonded to 2 Cl and 10 C; its sort is unchecked against measurements", "r²SCAN": 0.87, "HSE06": 0.91, "PBEsol": 0.8}, {"member": "HfCp2Me2", "note": "4f7/2 of Hf in HfCp2Me2, bonded to 2 H and 12 C; counted from free HfCp2Me2's Hf bonded to 12 C; its own record has a doubt; its sort is unchecked against measurements", "r²SCAN": 1.89, "HSE06": 1.97, "PBEsol": 1.8}, {"member": "Hf(MeCp)2Me(OMe)", "note": "4f7/2 of Hf in Hf(MeCp)2Me(OMe), bonded to O and 11 C, and to O of the surface; counted from free Hf(MeCp)2Me(OMe)'s Hf bonded to O and 11 C; its sort is unchecked against measurements", "r²SCAN": 0.48, "HSE06": 0.5, "PBEsol": 0.45}, {"member": "HfCp(NMe2)3", "note": "4f7/2 of Hf in HfCp(NMe2)3, bonded to 3 N and 5 C, and to O of the surface; counted from free HfCp(NMe2)3's Hf bonded to 3 N and 5 C; its own record has a doubt; its sort is unchecked against measurements", "r²SCAN": 1.97, "HSE06": 2.02, "PBEsol": 1.9}, {"member": "Hf(NEtMe)4", "note": "4f7/2 of Hf in Hf(NEtMe)4, bonded to 4 N, and to O of the surface; counted from free Hf(NEtMe)4's Hf bonded to 4 N; its sort is unchecked against measurements", "r²SCAN": 1.96, "HSE06": 2.0, "PBEsol": 1.89}], "agreement": {"margin": 0.1, "all methods": {"on_each_member's_sign": {"agree": 10, "disagree": 0}, "on_each_pair's_order": {"agree": 42, "disagree": 0, "too_close_to_tell": 3}}, "HSE06 against r²SCAN": {"on_each_member's_sign": {"agree": 10, "disagree": 0}, "on_each_pair's_order": {"agree": 42, "disagree": 0, "too_close_to_tell": 3}, "mean_difference": 0.028, "mean_absolute_difference_as_percent_of_the_mean_size": 2.5, "mean_absolute_difference_in_changes_between_members_as_percent_of_their_mean_size": 1.9}, "PBEsol against r²SCAN": {"on_each_member's_sign": {"agree": 10, "disagree": 0}, "on_each_pair's_order": {"agree": 42, "disagree": 0, "too_close_to_tell": 3}, "mean_difference": -0.064, "mean_absolute_difference_as_percent_of_the_mean_size": 5.3, "mean_absolute_difference_in_changes_between_members_as_percent_of_their_mean_size": 1.8}}}, {"quantity": "shift from the substrate's own line, of a surface atom that the species has changed, in eV", "methods_and_checks": ["Plane-wave PAW DFT in VASP 6.6.1, as the difference of total energies with and without a core hole, corrected on a surface for the hole's periodic images. Each functional takes the same structure, which r²SCAN+rVV10 in our DFT code relaxed, mostly from a learned potential's proposal. Each element's binding energies are tied to one measured line, so the functionals' agreement on their size shows little, and it's their changes between members that test them. The runs have a frozen core, and on our test molecules r²SCAN's 2p shifts of Al, Si, P and S were on average 6 to 7% larger than all-electron PySCF's, by up to 0.6 eV, and some metals' were off by as large a share or more. A small shift whose initial- and final-state parts nearly cancel can be off by a larger one. A member with unlike atoms of an element gives the sort that its note names. Unless the quantity names an element, that atom can be of another element from one member to the next, as the one that binds comes first. Outside metals each face has its own zero, its vacuum level, so a change of binding energy between faces includes that of their potentials, and spectra wouldn't show it as it stands. Members can differ in their site and coverage, and their own records have the known errors."], "members": [{"member": "HfF4", "note": "1s of surface O bonded to 2 Si, and to Hf of the species; its own record has a doubt; its sort is unchecked against measurements", "r²SCAN": -0.29, "HSE06": -0.27, "PBEsol": -0.28}, {"member": "HfCl4", "note": "1s of surface O bonded to H and Si, and to Hf of the species; its sort is unchecked against measurements", "r²SCAN": 1.54, "HSE06": 1.55, "PBEsol": 1.44}, {"member": "HfBr4", "note": "1s of surface O bonded to H and Si, and to Hf of the species; its sort is unchecked against measurements", "r²SCAN": 1.39, "HSE06": 1.4, "PBEsol": 1.28}, {"member": "HfI4", "note": "1s of surface O bonded to H and Si, and to Hf of the species; its sort is unchecked against measurements", "r²SCAN": 1.17, "HSE06": 1.2, "PBEsol": 1.07}, {"member": "Hf(OMe)4", "note": "2p3/2 of surface Si bonded to 4 O, and to O of the species; its sort is unchecked against measurements", "r²SCAN": 0.36, "HSE06": 0.4, "PBEsol": 0.34}, {"member": "HfCp2Cl2", "note": "2p3/2 of surface Si bonded to 4 O, and to Cl of the species; the mean of 1 at 0.29 and 1 at 0.72 in r²SCAN; its sort is unchecked against measurements", "r²SCAN": 0.51, "HSE06": 0.55, "PBEsol": 0.47}, {"member": "HfCp2Me2", "note": "2p3/2 of surface Si bonded to 4 O, and to C of the species; its own record has a doubt; its sort is unchecked against measurements", "r²SCAN": -0.28, "HSE06": -0.26, "PBEsol": -0.25}, {"member": "Hf(MeCp)2Me(OMe)", "note": "2p3/2 of surface Si bonded to 4 O, and to O of the species; its sort is unchecked against measurements", "r²SCAN": 0.07, "HSE06": 0.09, "PBEsol": 0.06}, {"member": "HfCp(NMe2)3", "note": "2p3/2 of surface Si bonded to 4 O, and to N of the species; the mean of 1 at -0.41 and 1 at 0.20 in r²SCAN; its own record has a doubt; its sort is unchecked against measurements", "r²SCAN": -0.11, "HSE06": -0.07, "PBEsol": -0.1}, {"member": "Hf(NEtMe)4", "note": "2p3/2 of surface Si bonded to 4 O, and to N of the species; the mean of 1 at -0.36 and 1 at 0.13 in r²SCAN; its sort is unchecked against measurements", "r²SCAN": -0.12, "HSE06": -0.07, "PBEsol": -0.12}], "agreement": {"margin": 0.1, "all methods": {"on_each_member's_sign": {"agree": 7, "disagree": 0, "too_close_to_tell": 3}, "on_each_pair's_order": {"agree": 43, "disagree": 0, "too_close_to_tell": 2}}, "HSE06 against r²SCAN": {"on_each_member's_sign": {"agree": 7, "disagree": 0, "too_close_to_tell": 3}, "on_each_pair's_order": {"agree": 43, "disagree": 0, "too_close_to_tell": 2}, "mean_difference": 0.028, "mean_absolute_difference_as_percent_of_the_mean_size": 4.8, "mean_absolute_difference_in_changes_between_members_as_percent_of_their_mean_size": 2.0}, "PBEsol against r²SCAN": {"on_each_member's_sign": {"agree": 8, "disagree": 0, "too_close_to_tell": 2}, "on_each_pair's_order": {"agree": 43, "disagree": 0, "too_close_to_tell": 2}, "mean_difference": -0.033, "mean_absolute_difference_as_percent_of_the_mean_size": 7.4, "mean_absolute_difference_in_changes_between_members_as_percent_of_their_mean_size": 7.4}}}, {"quantity": "Cl 2p3/2 binding energy from the clean face's vacuum level, in eV", "methods_and_checks": ["Plane-wave PAW DFT in VASP 6.6.1, as the difference of total energies with and without a core hole, corrected on a surface for the hole's periodic images. Each functional takes the same structure, which r²SCAN+rVV10 in our DFT code relaxed, mostly from a learned potential's proposal. Each element's binding energies are tied to one measured line, so the functionals' agreement on their size shows little, and it's their changes between members that test them. The runs have a frozen core, and on our test molecules r²SCAN's 2p shifts of Al, Si, P and S were on average 6 to 7% larger than all-electron PySCF's, by up to 0.6 eV, and some metals' were off by as large a share or more. A small shift whose initial- and final-state parts nearly cancel can be off by a larger one. A member with unlike atoms of an element gives the sort that its note names. Unless the quantity names an element, that atom can be of another element from one member to the next, as the one that binds comes first. Outside metals each face has its own zero, its vacuum level, so a change of binding energy between faces includes that of their potentials, and spectra wouldn't show it as it stands. Members can differ in their site and coverage, and their own records have the known errors."], "members": [{"member": "HfCl4", "note": "2p3/2 of Cl in HfCl4, bonded to Hf; its sort is unchecked against measurements", "r²SCAN": 204.98, "HSE06": 204.99, "PBEsol": 204.97}, {"member": "HfCp2Cl2", "note": "2p3/2 of Cl in HfCp2Cl2, bonded to Hf, and to Si of the surface; the mean of 1 at 205.60 and 1 at 205.99 in r²SCAN; its sort is unchecked against measurements", "r²SCAN": 205.8, "HSE06": 205.82, "PBEsol": 205.8}], "agreement": {"margin": 0.1, "all methods": {"on_each_member's_sign": {"agree": 2, "disagree": 0}, "on_each_pair's_order": {"agree": 1, "disagree": 0}}, "HSE06 against r²SCAN": {"on_each_member's_sign": {"agree": 2, "disagree": 0}, "on_each_pair's_order": {"agree": 1, "disagree": 0}, "mean_difference": 0.015, "mean_absolute_difference_as_percent_of_the_mean_size": 0.0, "mean_absolute_difference_in_changes_between_members_as_percent_of_their_mean_size": 1.2}, "PBEsol against r²SCAN": {"on_each_member's_sign": {"agree": 2, "disagree": 0}, "on_each_pair's_order": {"agree": 1, "disagree": 0}, "mean_difference": -0.005, "mean_absolute_difference_as_percent_of_the_mean_size": 0.0, "mean_absolute_difference_in_changes_between_members_as_percent_of_their_mean_size": 1.2}}}, {"quantity": "O 1s binding energy from the clean face's vacuum level, in eV", "methods_and_checks": ["Plane-wave PAW DFT in VASP 6.6.1, as the difference of total energies with and without a core hole, corrected on a surface for the hole's periodic images. Each functional takes the same structure, which r²SCAN+rVV10 in our DFT code relaxed, mostly from a learned potential's proposal. Each element's binding energies are tied to one measured line, so the functionals' agreement on their size shows little, and it's their changes between members that test them. The runs have a frozen core, and on our test molecules r²SCAN's 2p shifts of Al, Si, P and S were on average 6 to 7% larger than all-electron PySCF's, by up to 0.6 eV, and some metals' were off by as large a share or more. A small shift whose initial- and final-state parts nearly cancel can be off by a larger one. A member with unlike atoms of an element gives the sort that its note names. Unless the quantity names an element, that atom can be of another element from one member to the next, as the one that binds comes first. Outside metals each face has its own zero, its vacuum level, so a change of binding energy between faces includes that of their potentials, and spectra wouldn't show it as it stands. Members can differ in their site and coverage, and their own records have the known errors."], "members": [{"member": "Hf(OMe)4", "note": "1s of O in Hf(OMe)4, bonded to C and Hf, and to Si of the surface; the mean of 1 at 538.86 and 1 at 539.39 in r²SCAN; its sort is unchecked against measurements", "r²SCAN": 539.13, "HSE06": 539.16, "PBEsol": 539.19}, {"member": "Hf(MeCp)2Me(OMe)", "note": "1s of O in Hf(MeCp)2Me(OMe), bonded to C and Hf, and to Si of the surface; its sort is unchecked against measurements", "r²SCAN": 538.37, "HSE06": 538.34, "PBEsol": 538.44}], "agreement": {"margin": 0.1, "all methods": {"on_each_member's_sign": {"agree": 2, "disagree": 0}, "on_each_pair's_order": {"agree": 1, "disagree": 0}}, "HSE06 against r²SCAN": {"on_each_member's_sign": {"agree": 2, "disagree": 0}, "on_each_pair's_order": {"agree": 1, "disagree": 0}, "mean_difference": 0.0, "mean_absolute_difference_as_percent_of_the_mean_size": 0.0, "mean_absolute_difference_in_changes_between_members_as_percent_of_their_mean_size": 7.9}, "PBEsol against r²SCAN": {"on_each_member's_sign": {"agree": 2, "disagree": 0}, "on_each_pair's_order": {"agree": 1, "disagree": 0}, "mean_difference": 0.065, "mean_absolute_difference_as_percent_of_the_mean_size": 0.0, "mean_absolute_difference_in_changes_between_members_as_percent_of_their_mean_size": 1.3}}}, {"quantity": "C 1s binding energy from the clean face's vacuum level, in eV", "methods_and_checks": ["Plane-wave PAW DFT in VASP 6.6.1, as the difference of total energies with and without a core hole, corrected on a surface for the hole's periodic images. Each functional takes the same structure, which r²SCAN+rVV10 in our DFT code relaxed, mostly from a learned potential's proposal. Each element's binding energies are tied to one measured line, so the functionals' agreement on their size shows little, and it's their changes between members that test them. The runs have a frozen core, and on our test molecules r²SCAN's 2p shifts of Al, Si, P and S were on average 6 to 7% larger than all-electron PySCF's, by up to 0.6 eV, and some metals' were off by as large a share or more. A small shift whose initial- and final-state parts nearly cancel can be off by a larger one. A member with unlike atoms of an element gives the sort that its note names. Unless the quantity names an element, that atom can be of another element from one member to the next, as the one that binds comes first. Outside metals each face has its own zero, its vacuum level, so a change of binding energy between faces includes that of their potentials, and spectra wouldn't show it as it stands. Members can differ in their site and coverage, and their own records have the known errors."], "members": [{"member": "Hf(OMe)4", "note": "1s of C in Hf(OMe)4, bonded to 3 H and O; its sort is unchecked against measurements", "r²SCAN": 292.78, "HSE06": 292.83, "PBEsol": 292.7}, {"member": "HfCp2Cl2", "note": "1s of C in HfCp2Cl2, bonded to H, 2 C and Hf; its sort is unchecked against measurements", "r²SCAN": 291.11, "HSE06": 291.21, "PBEsol": 291.14}, {"member": "HfCp2Me2", "note": "1s of C in HfCp2Me2, bonded to 3 H and Hf, and to Si of the surface; its own record has a doubt; its sort is unchecked against measurements", "r²SCAN": 291.02, "HSE06": 291.08, "PBEsol": 291.05}, {"member": "Hf(MeCp)2Me(OMe)", "note": "1s of C in Hf(MeCp)2Me(OMe), bonded to H, 2 C and Hf; its sort is unchecked against measurements", "r²SCAN": 289.72, "HSE06": 289.8, "PBEsol": 289.79}, {"member": "HfCp(NMe2)3", "note": "1s of C in HfCp(NMe2)3, bonded to 3 H and N; its own record has a doubt; its sort is unchecked against measurements", "r²SCAN": 291.59, "HSE06": 291.65, "PBEsol": 291.52}, {"member": "Hf(NEtMe)4", "note": "1s of C in Hf(NEtMe)4, bonded to 3 H and N; its sort is unchecked against measurements", "r²SCAN": 291.6, "HSE06": 291.65, "PBEsol": 291.54}], "agreement": {"margin": 0.1, "all methods": {"on_each_member's_sign": {"agree": 6, "disagree": 0}, "on_each_pair's_order": {"agree": 13, "disagree": 0, "too_close_to_tell": 2}}, "HSE06 against r²SCAN": {"on_each_member's_sign": {"agree": 6, "disagree": 0}, "on_each_pair's_order": {"agree": 13, "disagree": 0, "too_close_to_tell": 2}, "mean_difference": 0.0667, "mean_absolute_difference_as_percent_of_the_mean_size": 0.0, "mean_absolute_difference_in_changes_between_members_as_percent_of_their_mean_size": 1.9}, "PBEsol against r²SCAN": {"on_each_member's_sign": {"agree": 6, "disagree": 0}, "on_each_pair's_order": {"agree": 13, "disagree": 0, "too_close_to_tell": 2}, "mean_difference": -0.0133, "mean_absolute_difference_as_percent_of_the_mean_size": 0.0, "mean_absolute_difference_in_changes_between_members_as_percent_of_their_mean_size": 6.5}}}, {"quantity": "N 1s binding energy from the clean face's vacuum level, in eV", "methods_and_checks": ["Plane-wave PAW DFT in VASP 6.6.1, as the difference of total energies with and without a core hole, corrected on a surface for the hole's periodic images. Each functional takes the same structure, which r²SCAN+rVV10 in our DFT code relaxed, mostly from a learned potential's proposal. Each element's binding energies are tied to one measured line, so the functionals' agreement on their size shows little, and it's their changes between members that test them. The runs have a frozen core, and on our test molecules r²SCAN's 2p shifts of Al, Si, P and S were on average 6 to 7% larger than all-electron PySCF's, by up to 0.6 eV, and some metals' were off by as large a share or more. A small shift whose initial- and final-state parts nearly cancel can be off by a larger one. A member with unlike atoms of an element gives the sort that its note names. Unless the quantity names an element, that atom can be of another element from one member to the next, as the one that binds comes first. Outside metals each face has its own zero, its vacuum level, so a change of binding energy between faces includes that of their potentials, and spectra wouldn't show it as it stands. Members can differ in their site and coverage, and their own records have the known errors."], "members": [{"member": "HfCp(NMe2)3", "note": "1s of N in HfCp(NMe2)3, bonded to 2 C and Hf, and to Si of the surface; its own record has a doubt; its sort is unchecked against measurements", "r²SCAN": 404.88, "HSE06": 404.98, "PBEsol": 405.04}, {"member": "Hf(NEtMe)4", "note": "1s of N in Hf(NEtMe)4, bonded to 2 C and Hf, and to Si of the surface; its sort is unchecked against measurements", "r²SCAN": 404.86, "HSE06": 404.97, "PBEsol": 405.0}], "agreement": {"margin": 0.1, "all methods": {"on_each_member's_sign": {"agree": 2, "disagree": 0}, "on_each_pair's_order": {"agree": 0, "disagree": 0, "too_close_to_tell": 1}}, "HSE06 against r²SCAN": {"on_each_member's_sign": {"agree": 2, "disagree": 0}, "on_each_pair's_order": {"agree": 0, "disagree": 0, "too_close_to_tell": 1}, "mean_difference": 0.105, "mean_absolute_difference_as_percent_of_the_mean_size": 0.0, "mean_absolute_difference_in_changes_between_members_as_percent_of_their_mean_size": null}, "PBEsol against r²SCAN": {"on_each_member's_sign": {"agree": 2, "disagree": 0}, "on_each_pair's_order": {"agree": 0, "disagree": 0, "too_close_to_tell": 1}, "mean_difference": 0.15, "mean_absolute_difference_as_percent_of_the_mean_size": 0.0, "mean_absolute_difference_in_changes_between_members_as_percent_of_their_mean_size": null}}}]}